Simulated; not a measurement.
{"formula": "ThCd2Sn", "space_group": "P4/mmm", "property": "optical response and colour of a metal", "method": {"name": "r²SCAN", "program": "dft", "known_error": "In our tests on 21 metals, its reflectance near 633 nm missed the measured one by 4 percentage points in the median, but by 19 to 28 in copper, TiN and AuAl₂, and in an earlier test by 38 in VN."}, "notes": ["The spectrum is that of independent particles, without local fields or spin–orbit coupling. The free electrons' damping isn't calculated, but taken as 0.1 eV. The transitions between bands are smeared by 0.1 eV, and their lifetimes, which would smooth peaks and dips, are left out.", "A reflectance is a flat surface's at normal incidence, and the colour is that of its mirror reflection in daylight. They and ε are means over polarisations. The film is free-standing and has that mean ε, and the sunlight is AM1.5G. The sphere is far smaller than the wavelength, and a value for a range is a mean over photon energy.", "The lowest plasmon is taken as the first energy at which ε₁ rises through zero with an ε₂ under 2, or under 5 if that zero is sharp. The strongest peak of energy loss can lie far higher. Over 8 eV ε₁ often grazes zero, so the plasmon can be many eV wide, and another zero could have counted. Its energy hasn't been tested against measurement."], "structure": {"cell": {"a": 4.577, "c": 4.947}, "sites": [["Th", "1a", 0, 0, 0], ["Cd", "2e", 0, 0.5, 0.5], ["Sn", "1c", 0.5, 0.5, 0]], "relaxed_in": "r²SCAN", "starting_structure": "a calculated one from the Open Quantum Materials Database"}, "values": {"unscreened_plasma_energy_of_free_electrons_eV": 5.17, "least_unscreened_plasma_energy_over_polarisations_eV": 4.98, "polarisation_of_plasmon_and_onset": "none, as they are those of the mean ε", "lowest_plasmon_eV": 12.83, "interband_onset_eV": null, "reflectance_percent": {"450 nm": 57, "550 nm": 60, "633 nm": 66, "650 nm": 67}, "permittivity_at_633_nm": {"ε1": -11, "ε2": 16}, "interband_ε2": {"0.5 eV": 65, "0.75 eV": 48, "1 eV": 33, "1.25 eV": 29, "1.5 eV": 28, "2 eV": 15, "3 eV": 8.4, "5 eV": 11}, "plasmonic_quality_−ε1/ε2_at_633_nm": 0.66, "colour_CIELAB": {"L*": 82, "a*": 2, "b*": 4, "C*": 5}, "sunlight_absorbed_by_an_opaque_piece_percent": 34, "daylight_through_a_10_nm_film_percent": 29, "width_of_hyperbolic_range_eV": 0.0, "absorption_of_a_small_sphere_in_water_um2_per_um3": {"400 to 700 nm": 21, "700 to 1350 nm": 4.4}, "mean_interband_ε2_from_800_to_2500_nm": 38}, "ground_state": {"method": "r²SCAN", "program": "dft", "energy_above_hull_meV_per_atom": 22, "magnetic_order": "none"}, "notes_on_the_results": {"notes": ["The free electrons' plasma energy is 5.17 eV (5.3 across c and 5.0 along c). The mean ε₁ first rises through zero at 4.25 eV, but with an ε₂ of 6.2 that is too damped to count as a plasmon. The lowest zero that is sharp, or has little loss, is the plasmon at 12.83 eV.", "Up to 8 eV, the mean ε₂ of the transitions between bands has a local peak of 11 at 4.9 eV. It is already over 1 at 0.3 eV, the lowest energy that is looked at, so no onset is given. A clear window, in which it stays under 1 just above the plasmon, is looked for only where the plasmon lies under 5 eV.", "At 633 nm, depending on the polarisation, it reflects 65% across c and 68% along c, a contrast of 4 points by the unrounded values.", "Between 0.5 and 5 eV, a small sphere of it in water absorbs with its most prominent peak at 4.20 eV, where its cross-section for each volume is 56 μm² per μm³ and ε is −3.0 + 6.1i for the polarisation that absorbs most. The sphere's plasmon needs ε₁ near −3.5 and a small ε₂.", "From 4.01 eV to 4.88 eV, ε₁ is negative for one polarisation and positive for another. But to count as hyperbolic it has to be larger in size than ε₂ in both, and no such range is 0.05 eV wide. Within that stretch it comes nearest at 4.36 eV, where ε is 2.6 + 6.7i across c and −2.1 + 5.4i along c."]}, "run_times": {"this_property": ["r²SCAN single point with independent-particle optics (4 atoms, 588 k-points, 294-point k-mesh for the optics, 76 bands, k·p interpolation between the k-points): 79 s on 4 vCPUs (Intel Xeon)."]}}